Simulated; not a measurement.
{"formula": "C6H15ClN2O", "space_group": "P2_1", "property": "electric field gradients and quadrupole couplings", "method": {"name": "r²SCAN+rVV10", "program": "dft", "known_error": "In our tests on 74 crystals, 83 quadrupole couplings of various elements lay typically 10% from the measured ones, and within 25% four times in five, though small ones can be far off."}, "notes": ["The gradients are for atoms at rest. Vzz is the tensor's principal value of largest size. A coupling is the size of eQVzz/h, for the isotope's tabulated quadrupole moment Q (Stone, IAEA, INDC(NDS)-0833, 2021). A site's number counts its element's sites in the structure's order.", "Our tests had no ²H, and no ¹⁴N in a molecule. Where water or a CH₃, NH₃ or NH₄ group turns, a measured coupling is an average, and can be far smaller.", "The remaining notes are on the crystal's structure and ground state.", "In a crystal of molecules, the gap in r²SCAN+rVV10 was typically 35 to 45% narrower than by G₀W₀ in our tests."], "values": {"sites": {"C1": {"Vzz_1e21_V_per_m2": 0.52, "asymmetry": 0.44}, "C2": {"Vzz_1e21_V_per_m2": 3.29, "asymmetry": 0.33}, "C3": {"Vzz_1e21_V_per_m2": 3.78, "asymmetry": 0.34}, "C4": {"Vzz_1e21_V_per_m2": 1.06, "asymmetry": 0.73}, "C5": {"Vzz_1e21_V_per_m2": -0.77, "asymmetry": 0.73}, "C6": {"Vzz_1e21_V_per_m2": 0.56, "asymmetry": 0.55}, "H1": {"Vzz_1e21_V_per_m2": 2.83, "asymmetry": 0.02, "isotope": "2H", "quadrupole_coupling_size_MHz": 0.195, "highest_NQR_line_MHz": 0.148}, "H2": {"Vzz_1e21_V_per_m2": 2.57, "asymmetry": 0.07, "isotope": "2H", "quadrupole_coupling_size_MHz": 0.178, "highest_NQR_line_MHz": 0.136}, "H3": {"Vzz_1e21_V_per_m2": 2.79, "asymmetry": 0.03, "isotope": "2H", "quadrupole_coupling_size_MHz": 0.193, "highest_NQR_line_MHz": 0.146}, "H4": {"Vzz_1e21_V_per_m2": 2.78, "asymmetry": 0.03, "isotope": "2H", "quadrupole_coupling_size_MHz": 0.192, "highest_NQR_line_MHz": 0.145}, "H5": {"Vzz_1e21_V_per_m2": 2.61, "asymmetry": 0.03, "isotope": "2H", "quadrupole_coupling_size_MHz": 0.181, "highest_NQR_line_MHz": 0.137}, "H6": {"Vzz_1e21_V_per_m2": 2.43, "asymmetry": 0.03, "isotope": "2H", "quadrupole_coupling_size_MHz": 0.168, "highest_NQR_line_MHz": 0.127}, "H7": {"Vzz_1e21_V_per_m2": 2.71, "asymmetry": 0.03, "isotope": "2H", "quadrupole_coupling_size_MHz": 0.187, "highest_NQR_line_MHz": 0.142}, "H8": {"Vzz_1e21_V_per_m2": 2.85, "asymmetry": 0.03, "isotope": "2H", "quadrupole_coupling_size_MHz": 0.197, "highest_NQR_line_MHz": 0.149}, "H9": {"Vzz_1e21_V_per_m2": 3.53, "asymmetry": 0.14, "isotope": "2H", "quadrupole_coupling_size_MHz": 0.244, "highest_NQR_line_MHz": 0.191}, "H10": {"Vzz_1e21_V_per_m2": 2.58, "asymmetry": 0.04, "isotope": "2H", "quadrupole_coupling_size_MHz": 0.178, "highest_NQR_line_MHz": 0.136}, "H11": {"Vzz_1e21_V_per_m2": 2.45, "asymmetry": 0.03, "isotope": "2H", "quadrupole_coupling_size_MHz": 0.169, "highest_NQR_line_MHz": 0.128}, "H12": {"Vzz_1e21_V_per_m2": 3.24, "asymmetry": 0.16, "isotope": "2H", "quadrupole_coupling_size_MHz": 0.224, "highest_NQR_line_MHz": 0.177}, "H13": {"Vzz_1e21_V_per_m2": 2.69, "asymmetry": 0.06, "isotope": "2H", "quadrupole_coupling_size_MHz": 0.186, "highest_NQR_line_MHz": 0.142}, "H14": {"Vzz_1e21_V_per_m2": 2.76, "asymmetry": 0.02, "isotope": "2H", "quadrupole_coupling_size_MHz": 0.19, "highest_NQR_line_MHz": 0.144}, "H15": {"Vzz_1e21_V_per_m2": 2.83, "asymmetry": 0.03, "isotope": "2H", "quadrupole_coupling_size_MHz": 0.195, "highest_NQR_line_MHz": 0.148}, "O": {"Vzz_1e21_V_per_m2": -13.3, "asymmetry": 0.51, "isotope": "17O", "quadrupole_coupling_size_MHz": 8.25, "highest_NQR_line_MHz": 2.36}, "N1": {"Vzz_1e21_V_per_m2": 2.89, "asymmetry": 0.09, "isotope": "14N", "quadrupole_coupling_size_MHz": 1.43, "highest_NQR_line_MHz": 1.1}, "N2": {"Vzz_1e21_V_per_m2": -5.86, "asymmetry": 0.27, "isotope": "14N", "quadrupole_coupling_size_MHz": 2.9, "highest_NQR_line_MHz": 2.37}, "Cl": {"Vzz_1e21_V_per_m2": -3.37, "asymmetry": 0.42, "Vzz_axis": "at 85° to the line to its nearest atom, an H", "isotope": "35Cl", "quadrupole_coupling_size_MHz": 6.66, "highest_NQR_line_MHz": 3.43}}}, "structure": {"cell": {"a": 7.607, "b": 4.76, "c": 12.148, "beta": 95.32}, "sites": [["C", "2a", 0.0429, -0.0296, 0.3644], ["C", "2a", 0.0747, 0.6515, 0.8225], ["C", "2a", 0.0779, 1, 0.1312], ["C", "2a", 0.1218, 0.5053, 0.7163], ["C", "2a", 0.2681, 0.6646, 0.6641], ["C", "2a", 0.3591, 0.4878, 0.5817], ["H", "2a", 0.0085, 0.8823, 0.4425], ["H", "2a", 0.041, 0.8719, 0.8071], ["H", "2a", 0.1068, 0.1735, 0.3821], ["H", "2a", 0.1407, 0.8315, 0.3324], ["H", "2a", 0.1729, 0.297, 0.7411], ["H", "2a", 0.183, 0.6723, 0.9872], ["H", "2a", 0.2116, 0.8556, 0.6243], ["H", "2a", 0.2681, 0.4189, 0.5121], ["H", "2a", 0.242, 0.3433, 0.1516], ["H", "2a", 0.2972, 0.4585, 0.9079], ["H", "2a", 0.3155, 0.8078, 0.8979], ["H", "2a", 0.3388, 0.0312, 0.1127], ["H", "2a", 0.3684, 0.7367, 0.728], ["H", "2a", 0.418, 0.3015, 0.6228], ["H", "2a", 0.4643, 0.6067, 0.5478], ["O", "2a", 0.056, 0.7544, 0.0974], ["N", "2a", 0.2268, 0.6455, 0.9092], ["N", "2a", 0.2296, 0.137, 0.1324], ["Cl", "2a", 0.4832, 0.1423, 0.8733]], "relaxed_in": "r²SCAN+rVV10", "starting_structure": "a measured one from the Crystallography Open Database"}, "ground_state": {"method": "r²SCAN+rVV10", "program": "dft", "energy_above_hull_meV_per_atom": 74, "magnetic_order": "none"}, "notes_on_the_results": {"notes": ["By Löwdin's projections, Cl's p orbital along the axis of Vzz holds 1.95 electrons, and the two across it 1.87 each on average. These counts move charge from anions to cations, so they compare only between sites with like neighbours, and to about 0.03 electron. In our tests an imbalance of under 0.2 electron followed the gradient poorly.", "The remaining notes are on the crystal's structure and ground state.", "Its volume ends 6% smaller than in the measured structure from which it began. The calculation leaves out thermal and zero-point expansion."]}, "run_times": {"this_property": ["r²SCAN+rVV10 single point with electric field gradients (50 atoms, 100 k-points): 14 s on 16 vCPUs (AMD EPYC).", "r²SCAN+rVV10 single point (50 atoms, 100 k-points): 27 s on 16 vCPUs (AMD EPYC).", "Together these used 11 vCPU-minutes."]}}